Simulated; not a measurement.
{"series": "Exchange of hydroxide, oxide or water for C₂H₂O₄, to give Sb(III) with 1 × oxalate, at a net charge of q", "what_changes": "the net charge q, by protons", "about": "These values are gathered from the members' own records, and the series may have further members that aren't given here. A pair of members is compared in the methods that have both. The methods disagree on it if two put it in opposite orders, each by more than any stated margin, and it's otherwise too close to tell if one is within that margin. Signs are counted likewise. A percentage is null where the mean size is within the margin. Agreement between methods doesn't show that they're right.", "quantities": [{"quantity": "log₁₀ K of exchange, with 12 outer waters", "methods_and_checks": ["Single points in def2-TZVPD and SMD water, with any CCSD(T) in a local approximation (DLPNO) and near its basis limit, on B3LYP-D4's structures and vibrations of the lowest forms that a learned potential proposed, at 25 °C. Any CCSD(T) has ωB97M-V's outer waters. All methods share their arrangements, which scatter by about 6 kJ/mol a solute, so small differences between members may be chance. We found too few measured constants of this sort to check it. As a rough guide, this is the check of our binding constants. Against 553 binding constants that were measured, or follow from measured constants, ωB97M-V's values with 12 outer waters were 2.5 powers of ten off on average (50% of their mean size), with a mean error of +1.8."], "members": [{"member": "q = 0", "note": "[Sb(OH)₃] + C₂H₂O₄ ⇌ [Sb(C₂O₄)(OH)(H₂O)] + H₂O.", "ωB97M-V": 6.9, "PBE0-D3(BJ)": 5.6, "r²SCAN-D4": 5.5, "CCSD(T)": 6.3}, {"member": "q = −1", "note": "[Sb(OH)₄]⁻ + C₂H₂O₄ ⇌ [Sb(C₂O₄)(OH)₂]⁻ + 2 H₂O.", "ωB97M-V": 16.2, "PBE0-D3(BJ)": 15.6, "r²SCAN-D4": 14.5, "CCSD(T)": 16.5}], "agreement": {"margin": 0.5, "all methods": {"on_each_member's_sign": {"agree": 2, "disagree": 0}, "on_each_pair's_order": {"agree": 1, "disagree": 0}}, "PBE0-D3(BJ) against ωB97M-V": {"on_each_member's_sign": {"agree": 2, "disagree": 0}, "on_each_pair's_order": {"agree": 1, "disagree": 0}, "mean_difference": -0.95, "mean_absolute_difference_as_percent_of_the_mean_size": 8.2, "mean_absolute_difference_in_changes_between_members_as_percent_of_their_mean_size": 7.5}, "r²SCAN-D4 against ωB97M-V": {"on_each_member's_sign": {"agree": 2, "disagree": 0}, "on_each_pair's_order": {"agree": 1, "disagree": 0}, "mean_difference": -1.55, "mean_absolute_difference_as_percent_of_the_mean_size": 13.4, "mean_absolute_difference_in_changes_between_members_as_percent_of_their_mean_size": 3.2}, "CCSD(T) against ωB97M-V": {"on_each_member's_sign": {"agree": 2, "disagree": 0}, "on_each_pair's_order": {"agree": 1, "disagree": 0}, "mean_difference": -0.15, "mean_absolute_difference_as_percent_of_the_mean_size": 3.9, "mean_absolute_difference_in_changes_between_members_as_percent_of_their_mean_size": 9.7}}}, {"quantity": "log₁₀ K of exchange, with no outer waters", "methods_and_checks": ["Single points in def2-TZVPD and SMD water, with any CCSD(T) in a local approximation (DLPNO) and near its basis limit, on B3LYP-D4's structures and vibrations of the lowest forms that a learned potential proposed, at 25 °C. Each species' form was chosen by ωB97M-V, allowing for outer waters, and so needn't be its lowest without them, or in another method. We found too few measured constants of this sort to check it. As a rough guide, this is the check of our binding constants. Against 553 binding constants that were measured, or follow from measured constants, ωB97M-V's values with no outer waters were 9.3 powers of ten off on average (185% of their mean size), with a mean error of +9.3."], "members": [{"member": "q = 0", "note": "[Sb(OH)₃] + C₂H₂O₄ ⇌ [Sb(C₂O₄)(OH)(H₂O)] + H₂O.", "ωB97M-V": 5.3, "PBE0-D3(BJ)": 5.3, "r²SCAN-D4": 5.1, "LC-ωPBE-D3(BJ)": 5.3, "CCSD(T)": 4.6}, {"member": "q = −1", "note": "[Sb(OH)₄]⁻ + C₂H₂O₄ ⇌ [Sb(C₂O₄)(OH)₂]⁻ + 2 H₂O.", "ωB97M-V": 19.6, "PBE0-D3(BJ)": 19.8, "r²SCAN-D4": 18.8, "LC-ωPBE-D3(BJ)": 20.4, "CCSD(T)": 19.9}], "agreement": {"margin": 0.5, "all methods": {"on_each_member's_sign": {"agree": 2, "disagree": 0}, "on_each_pair's_order": {"agree": 1, "disagree": 0}}, "PBE0-D3(BJ) against ωB97M-V": {"on_each_member's_sign": {"agree": 2, "disagree": 0}, "on_each_pair's_order": {"agree": 1, "disagree": 0}, "mean_difference": 0.1, "mean_absolute_difference_as_percent_of_the_mean_size": 0.8, "mean_absolute_difference_in_changes_between_members_as_percent_of_their_mean_size": 1.4}, "r²SCAN-D4 against ωB97M-V": {"on_each_member's_sign": {"agree": 2, "disagree": 0}, "on_each_pair's_order": {"agree": 1, "disagree": 0}, "mean_difference": -0.5, "mean_absolute_difference_as_percent_of_the_mean_size": 4.0, "mean_absolute_difference_in_changes_between_members_as_percent_of_their_mean_size": 4.2}, "LC-ωPBE-D3(BJ) against ωB97M-V": {"on_each_member's_sign": {"agree": 2, "disagree": 0}, "on_each_pair's_order": {"agree": 1, "disagree": 0}, "mean_difference": 0.4, "mean_absolute_difference_as_percent_of_the_mean_size": 3.2, "mean_absolute_difference_in_changes_between_members_as_percent_of_their_mean_size": 5.6}, "CCSD(T) against ωB97M-V": {"on_each_member's_sign": {"agree": 2, "disagree": 0}, "on_each_pair's_order": {"agree": 1, "disagree": 0}, "mean_difference": -0.2, "mean_absolute_difference_as_percent_of_the_mean_size": 4.0, "mean_absolute_difference_in_changes_between_members_as_percent_of_their_mean_size": 7.0}}}, {"quantity": "the product's shortest bond from the centre to that ligand, in Å", "methods_and_checks": ["B3LYP-D4 in C-PCM water, with no outer waters. Each species' form was chosen by ωB97M-V, allowing for outer waters, and so needn't be its lowest without them, or in another method."], "members": [{"member": "q = 0", "note": "In [Sb(C₂O₄)(OH)(H₂O)].", "B3LYP-D4": 2.111}, {"member": "q = −1", "note": "In [Sb(C₂O₄)(OH)₂]⁻.", "B3LYP-D4": 2.138}]}]}